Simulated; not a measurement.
{"formula": "TiTa2Cr", "space_group": "P4/mmm", "property": "relaxed structure and formation energy", "method": {"name": "r²SCAN", "program": "our DFT code", "known_error": "On magnetic metals in our tests, it missed measured formation enthalpies by 0.08 eV per atom and volumes by 2% on average. Its competing phases and elements may have used any of our builds. Put on one zero, their energies agreed within 0.13 meV per atom in nine of ten, but about one magnetic run in fifty ended in another state."}, "notes": ["A learned potential took the relaxation's first steps, and DFT finished it. No distortion of lower symmetry was looked for, except any that an order of spins or orbitals brings, so the crystal may be unstable against one.", "The values with spin–orbit coupling rest on a further run, with no atom moved and the spins started along c. All the others leave it out. In our tests on six compounds, our DFT code and VASP differed by 0.01 eV per atom on average in the coupling's effect on the formation energy.", "The hull is built from a list of measured and predicted phases of these elements, in the same method. Most of those were relaxed by a learned potential and then loosely by DFT, which in a few left the potential's cell as it was.", "In our tests the cohesive energies of 22 transition metals missed by 0.4 eV per atom on average, and a compound carries its elements' errors in proportion.", "The states at the Fermi level are averaged over about 0.1 eV.", "The formation energy is relative to ω-Ti (lower in r²SCAN than its usual form), bcc Ta and antiferromagnetic bcc Cr.", "Our list of phases has no other structure of this formula, so none was compared.", "r²SCAN puts the magnetic metals Cr, Fe and Co too low in energy beside many of their compounds, so one that has been made can seem unstable, most of all where that element is among its competing phases. In our tests, the formation energies of CoSb, Co₂P, Zr₂Co, HfCo₂, FeGe, FeSi and Cr₃Si lay about 0.1 to 0.2 eV per atom above measured ones, but those of Pt's alloys with Cr or Fe (CrPt₃, FePt, FePt₃ and Fe₃Pt) lay about as far below.", "r²SCAN can give a metal moments that are too large, or that the real one lacks, and can choose the wrong order."], "caution": "Some of these results are doubtful; see the notes after them.", "structure": {"cell": {"a": 3.115, "c": 6.653}, "sites": [["Ti", "1a", 0, 0, 0], ["Ta", "2h", 0.5, 0.5, 0.2741], ["Cr", "1b", 0, 0, 0.5]], "relaxed_in": "r²SCAN", "before_relaxation": {"source": "a calculated one from the Alexandria database", "space_group": "P4/mmm", "cell": {"a": 3.126, "c": 6.646}, "sites": [["Ti", "1a", 0, 0, 0], ["Ta", "2h", 0.5, 0.5, 0.2727], ["Cr", "1b", 0, 0, 0.5]]}}, "values": {"formation_energy_eV_per_atom": 0.102, "energy_above_hull_meV_per_atom": 107, "cohesive_energy_eV_per_atom": 5.92, "band_gap_eV": 0.0, "states_at_fermi_level_per_eV_per_atom": 1.28, "unenhanced_sommerfeld_coefficient_mJ_per_K2_per_mol_of_atoms": 3.03, "density_g_per_cm3": 11.88, "volume_Å3_per_atom": 16.14, "magnetic_order": "antiferromagnetic", "kind_of_order_is_decided_in_this_method": false, "net_moment_μB_per_formula_unit": 0.0, "formation_energy_with_spin_orbit_eV_per_atom": 0.089, "band_gap_with_spin_orbit_eV": 0.0, "states_at_fermi_level_with_spin_orbit_per_eV_per_atom": 1.26, "dimensions_of_bonding": 3, "is_polar": false, "nearest_neighbours_Å": {"Ta–Cr": 2.67, "Ti–Ta": 2.86}, "neighbours": {"Ti": "8 Ta at 2.86 Å and 4 Ti at 3.12 Å", "Ta": "4 Cr at 2.67 Å, 4 Ti at 2.86 Å and 6 Ta (1 at 3.01, 4 at 3.12 and 1 at 3.65 Å)", "Cr": "8 Ta at 2.67 Å and 4 Cr at 3.12 Å"}, "shortest_distances_of_other_pairs_Å": {"Ti–Cr": 3.33}, "lowest_mixture_of_other_formulas": [{"formula": "Ta", "space_group": "P-42_1m", "share_of_atoms": 0.5, "formation_energy_eV_per_atom": -0.01, "lies_below_the_elements_reference": true, "structure_is_from": "the Materials Project"}, {"formula": "Cr", "share_of_atoms": 0.25}, {"formula": "Ti", "share_of_atoms": 0.25}], "energy_above_that_mixture_meV_per_atom": 107}, "notes_on_the_results": {"notes": ["The magnetic order is undecided, since the lowest states are too close to rank with confidence."]}, "run_times": {"relaxation_and_ground_state": ["The learned potential PET-OMat, first guess at the structure, which DFT may not use (4 atoms): 12 s on 4 vCPUs (Intel Xeon).", "Our DFT code, r²SCAN single point, 11 runs: from 9 s (4 atoms, 800 k-points, light settings) to 49 s (8 atoms, 676 k-points, spin-polarised) on 4 vCPUs (Intel Xeon), summing to 3.8 min.", "Our DFT code, r²SCAN single point (8 atoms, 1,734 k-points, spin-polarised): 12 s on 16 vCPUs (AMD EPYC).", "Our DFT code, r²SCAN relaxation, 4 runs (4 atoms): from 15 s (576 k-points, 5 steps) to 38 s (512 k-points, spin-polarised, 6 steps) on 4 vCPUs (Intel Xeon), summing to 1.9 min.", "Our DFT code, r²SCAN relaxation, 9 runs: from 7 s (4 atoms, 3,150 k-points, 6 steps) to 62 s (8 atoms, 1,734 k-points, spin-polarised, 4 steps) on 16 vCPUs, summing to 3.7 min.", "Our DFT code, r²SCAN single point, 5 runs (8 atoms, spin-polarised, light settings): from 41 s (400 k-points) to 5.4 min (384 k-points) on 4 vCPUs (Intel Xeon), summing to 13 min.", "Our DFT code, r²SCAN single point (16 atoms, 250 k-points, spin-polarised, light settings): 60 s on 16 vCPUs (Intel Xeon).", "Our DFT code, r²SCAN single point with band energies (8 atoms, 676 k-points, bands at 198 k-points, spin-polarised): 30 s on 16 vCPUs (Intel Xeon).", "Our DFT code, r²SCAN single point with density of states (8 atoms, 243 k-points, 1,944-point k-mesh for the density of states, spin-polarised): 10 s on 16 vCPUs (AMD EPYC).", "Our DFT code, r²SCAN+SOC single point with density of states (8 atoms, 243 k-points, 1,944-point k-mesh for the density of states): 21 s on 16 vCPUs (AMD EPYC).", "Together these used 2.8 vCPU-hours."]}}